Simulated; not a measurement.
{"formula": "C3H10Cl2N2Pd", "space_group": "Pbcm", "property": "refractive index and optical absorption", "method": {"name": "r²SCAN+rVV10 by independent particles, moved to HSE06's gap, without excitons, local fields, phonons or spin–orbit coupling", "program": "dft", "known_error": "In our tests on three crystals of molecules or rare-gas atoms the refractive index was 6 to 9% too high, partly because their relaxed cells are denser than the measured ones."}, "notes": ["If this gap lies between the filled and the empty d levels of Pd, excitations within that shell can absorb light far below it.", "The onsets rest on HSE06's gap, which is too narrow in such crystals, and leave out excitons, which lower a real edge and so take back much of that error, or reverse it. In our two tests, that gap lay 0.3 and 0.4 eV above the measured edge of absorption."], "caution": "The crystal's structure or ground state is in some doubt; see the notes after the results.", "structure": {"cell": {"a": 8.212, "b": 6.907, "c": 12.716}, "sites": [["N", "8e", 0.1749, 0.0882, 0.1321], ["H", "4d", 0.3839, 0.292, 0.25], ["H", "4d", 0.4552, 0.6225, 0.25], ["H", "8e", 0.1333, 0.0073, 0.0705], ["H", "8e", 0.1645, 0.2311, 0.1111], ["H", "8e", 0.3605, 0.6131, 0.6533], ["H", "8e", 0.4177, 0.0965, 0.0825], ["Pd", "4d", 0.007, 0.0653, 0.25], ["C", "4d", 0.4124, 0.137, 0.25], ["C", "8e", 0.3481, 0.044, 0.1504], ["Cl", "8e", 0.1876, 0.5604, 0.1154]], "relaxed_in": "r²SCAN+rVV10", "starting_structure": "a measured one from the Crystallography Open Database"}, "values": {"refractive_index_at_long_wavelengths": 1.76, "electronic_permittivity": 3.11, "refractive_index_at_589_nm": 1.8, "refractive_index_at_589_nm_by_polarisation": {"along a": 1.84, "along b": 1.71, "along c": 1.84}, "birefringence_at_long_wavelengths": 0.113, "birefringence_at_589_nm": 0.127, "abbe_number": 33, "onset_of_direct_absorption_at_1_per_μm_eV": 4.46, "onset_above_band_gap_eV": 1.18, "onset_of_direct_absorption_at_10_per_μm_eV": 5.49, "direct_absorption_at_589_nm_per_μm": 0, "efficiency_of_an_ideal_solar_cell_0.5_μm_thick_by_direct_absorption_percent": 0.0}, "ground_state": {"method": "r²SCAN+rVV10", "program": "dft", "energy_above_hull_meV_per_atom": 131, "magnetic_order": "none"}, "notes_on_the_results": {"notes": ["Every transition is moved up by 1.46 eV, which makes the least direct gap 3.28 eV, as in HSE06. That is also its band gap.", "The transition across r²SCAN+rVV10's least direct gap, at Γ, is forbidden or nearly so: its Kane energy 2|p|²/m is under 0.01 eV. The first transition at that point whose mean Kane energy is 1 eV or more lies 2.51 eV higher.", "Direct absorption that is under 1 per μm, but can still matter in a thick piece, begins at the least direct gap of 3.28 eV.", "The polarisations' onsets lie close together: their spread, from where one reaches 1 per μm to where all do, is 0.07 eV.", "Up to 10 eV, the mean ε₂, smoothed by 0.1 eV, has peaks of 0.49 at 4.8 eV, 0.88 at 5.6 eV and 7.1 at 6.3 eV.", "The remaining notes are on the crystal's structure and ground state.", "Its volume ends 7% smaller than in the measured structure from which it began. The calculation leaves out thermal and zero-point expansion.", "In our tests on crystals of molecules, so narrow a gap in r²SCAN+rVV10 was typically 25 to 40% narrower than HSE06's."]}, "run_times": {"this_property": ["HSE06 single point with band energies (72 atoms, 18 k-points, bands at 6 k-points): 58 s on 32 vCPUs (Intel Xeon).", "r²SCAN+rVV10 single point with independent-particle optics (72 atoms, 24 k-points, 322 bands, k·p interpolation between the k-points): 94 s on 16 vCPUs (Intel Xeon).", "r²SCAN+rVV10 single point with independent-particle optics (72 atoms, 24 k-points, 1 k-point for the optics, 113 empty bands): 31 s on 16 vCPUs (Intel Xeon).", "Together these used 64 vCPU-minutes."]}}